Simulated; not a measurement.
{"material": "amorphous SiO₂/largely crystalline HfO₂ with an oxide layer of 75% Be and 25% Ti", "family": "dipole layers between amorphous silica and largely crystalline hafnia", "design": {"dopant": "Ti", "codopant": "Be", "share": 75}, "added_cations_1e14_per_cm2": {"Be": 5.44, "Ti": 1.81}, "method": "Learned potentials made this structure. NEP89 quenched the two films, and PET-MAD relaxed them, and then, with every mass set to 25 u, melted the middle of the stack at 5000 K, held it at 3200 K for 4.5 ps, cooled it to 1400 K in 9 ps and then to 100 K, and relaxed it. r²SCAN at 500 eV (PAW, Γ point, dipole correction) then relaxed it for up to 12 steps, towards 0.12 eV/Å. Atoms tagged 0 stayed where the potentials put them, and those tagged 2 moved as one body. The undoped stacks' and crystalline oxides' values were calculated beforehand in the DFT code, with the same PAW files. A threshold shift is the vacuum step of a blank, which is the same stack with a layer of HfO₂, less this stack's.", "check_against_measurements": "This method missed its check: for six elements, differences between mean shifts were 0.32 V off, where 0.25 was allowed and predicting no change gives 0.44. That supports a large change's direction, and not its size. The other quantities are unchecked. No measured shift was compared for Be. Measured with Ti alone, in other stacks: about +0.25 V for 1 nm of its oxide (Maeng et al., Applied Physics Letters 96, 082905, 2010).", "limits": "There is no silicon channel, gate metal or fixed charge, and the layer was put at the interface by hand. The potentials have no explicit long-range electrostatics. PET-MAD's energies favour large dipoles more than r²SCAN's do, so it probably exaggerates differences between layers. The slab's free faces can set its gap. The melt's height is fixed by an assumed volume for each oxide, which the added thickness mostly repeats.", "note": "This is one small glass. Its step scatters from glass to glass by 0.6 to 1.2 V, depending on the layer, so only the mean of many is a prediction. A state's shares are as the DFT code divides it among the atoms, and another division would give other shares.", "zero_of_the_shifts": "The blank only adds HfO₂ to HfO₂, which should shift nothing, yet its vacuum step lies 0.26 ± 0.05 V from that of the stack with no layer, for an unknown cause. So the zero of these shifts is unsure by about that much, and those from the blank were mostly more negative than the measured ones.", "threshold_shift_of_all_cells_V": {"mean": 0.125, "standard_error": 0.074, "cells": 128, "mean_from_the_stack_with_no_layer": 0.389}, "r2SCAN": {"vacuum_step_hafnia_less_silica_eV": 0.434, "slab_gap_eV": 3.548, "highest_filled_state_shares": {"O": 0.95, "Si": 0.0, "Hf": 0.03, "Ti": 0.01, "Be": 0.0}, "lowest_empty_state_shares": {"O": 0.65, "Si": 0.34, "Hf": 0.0, "Ti": 0.0, "Be": 0.0}, "threshold_shift_V": -1.318, "largest_force_left_eV_per_angstrom": 0.072, "dopants": {"Be": {"effective_coordination_number": 3.14, "oxygen_bond_angstrom": 1.566, "share_of_its_oxygens_on_Si": 0.06, "share_of_its_oxygens_on_Hf": 0.82}, "Ti": {"effective_coordination_number": 4.28, "oxygen_bond_angstrom": 1.871, "share_of_its_oxygens_on_Si": 0.11, "share_of_its_oxygens_on_Hf": 0.67}}, "Si_O_Si_bridges": 44, "oxygens_on_one_Si": 7, "O_O_bonds": 0}, "structure_from_the_learned_potentials": {"cell_angstrom": [10.5, 10.5, 28.0], "elements": "O Si O O O O Si O O O Si O O Si O O Si Si Si O O Si O O O Si Si O Si O O O Si O O Si Si O O Si O Si O Si O O O O Si Si O O Si O O Si O O Si O O O O O O O Si O O O Si O O O Hf O O O O O Hf O O Hf O O Hf O O O Hf O O O Hf O O O Hf O Hf O O O O O O O O O O O Hf O O Hf Hf Hf O O Hf O O Hf Hf Hf Hf Hf Hf Hf O O O Hf Hf Hf O O O O O O Hf O Ti Be Be O O O O Be O O O Be Ti O O O Be Be", "tags": "010010001011001101110100101100110100100110001000000100100001011101101111112212221112112212212112212111222112122222112122222121222111111121111212111111111111111111", "positions_angstrom": [[7.891, 5.193, 6.42], [9.207, 2.003, 10.684], [6.822, 0.282, 8.15], [1.609, 0.13, 8.1], [1.924, 1.547, 10.346], [0.536, 1.276, 5.979], [8.693, 3.921, 7.084], [8.406, 7.182, 8.121], [4.01, 9.108, 12.134], [0.491, 7.145, 8.013], [9.053, 4.849, 10.124], [7.791, 1.827, 9.936], [2.058, 3.404, 5.47], [9.74, 7.282, 9.06], [10.184, 5.946, 9.916], [6.928, 8.515, 9.881], [4.563, 2.6, 8.358], [2.996, 8.059, 11.428], [3.549, 5.11, 11.716], [7.769, 5.867, 10.487], [5.439, 8.671, 7.853], [10.492, 8.162, 11.817], [3.94, 5.146, 5.331], [1.858, 6.798, 5.74], [3.715, 5.248, 10.084], [4.308, 0.776, 6.03], [6.995, 6.949, 9.613], [9.058, 1.275, 12.084], [6.03, 9.64, 9.004], [7.02, 7.79, 5.947], [6.212, 0.206, 12.506], [3.867, 1.256, 12.041], [7.302, 1.797, 8.416], [9.71, 8.314, 10.283], [4.41, 7.724, 5.585], [0.564, 7.515, 6.417], [8.867, 8.752, 14.194], [9.622, 7.086, 5.789], [4.414, 2.258, 5.281], [3.125, 2.32, 11.088], [9.562, 9.11, 12.733], [1.221, 1.483, 8.902], [6.127, 2.892, 8.456], [3.434, 6.524, 6.067], [6.376, 5.079, 14.77], [3.928, 3.719, 7.404], [5.436, 10.142, 5.672], [4.317, 1.161, 7.622], [8.194, 6.815, 6.541], [3.628, 3.622, 5.815], [8.135, 2.38, 7.132], [1.495, 8.679, 11.414], [0.884, 2.815, 6.399], [3.536, 6.479, 7.677], [10.177, 1.523, 9.445], [1.424, 10.497, 6.478], [8.848, 4.271, 8.645], [2.868, 0.084, 5.742], [5.616, 8.594, 6.236], [8.298, 5.582, 17.426], [0.703, 9.109, 6.16], [7.706, 7.622, 14.005], [2.676, 3.705, 11.819], [5.114, 10.344, 10.11], [10.112, 3.799, 6.311], [4.098, 2.662, 9.862], [4.093, 6.484, 9.159], [1.507, 2.741, 7.915], [5.727, 6.312, 8.953], [0.184, 6.826, 12.733], [4.829, 10.469, 11.746], [3.628, 7.834, 9.918], [2.566, 8.712, 15.377], [10.048, 8.621, 18.286], [10.126, 0.647, 21.189], [8.378, 10.031, 20.903], [10.149, 0.809, 19.141], [6.626, 9.709, 22.714], [8.377, 7.307, 20.71], [8.373, 2.057, 20.703], [0.63, 6.544, 14.707], [1.643, 3.673, 17.384], [10.133, 3.3, 18.958], [4.875, 8.561, 22.292], [10.126, 6.124, 19.091], [6.665, 8.669, 18.94], [1.374, 8.563, 22.295], [1.374, 4.784, 20.905], [5.742, 1.332, 16.857], [4.875, 10.032, 20.9], [8.374, 3.308, 22.289], [6.543, 6.113, 19.069], [8.376, 4.782, 20.903], [8.614, 0.29, 17.359], [2.916, 10.016, 16.723], [3.126, 2.016, 22.659], [3.13, 7.267, 22.668], [2.803, 8.698, 18.425], [6.625, 5.896, 21.194], [3.228, 1.27, 18.907], [7.637, 1.188, 13.498], [1.17, 6.261, 16.976], [4.873, 4.784, 20.904], [6.622, 7.268, 22.662], [6.624, 2.016, 22.657], [3.069, 6.167, 18.994], [6.887, 3.436, 18.546], [4.871, 7.308, 20.708], [8.196, 10.187, 14.636], [4.873, 2.057, 20.703], [10.122, 2.015, 22.662], [1.374, 10.032, 20.902], [3.125, 0.647, 21.188], [1.372, 7.31, 20.713], [8.354, 3.078, 14.156], [8.526, 2.074, 18.45], [8.376, 8.56, 22.293], [3.138, 5.1, 16.692], [3.124, 9.709, 22.715], [1.372, 2.06, 20.705], [4.874, 3.308, 22.289], [10.127, 9.707, 22.718], [10.122, 7.265, 22.671], [6.734, 9.98, 17.398], [10.124, 5.898, 21.197], [1.26, 7.451, 18.626], [1.373, 3.31, 22.291], [6.627, 0.645, 21.187], [3.124, 5.898, 21.196], [1.325, 1.99, 18.531], [6.69, 0.854, 19.084], [4.325, 3.47, 17.327], [3.403, 1.138, 15.579], [8.27, 7.375, 18.485], [4.721, 7.614, 18.525], [5.169, 2.233, 18.613], [6.624, 4.456, 22.717], [4.862, 4.948, 12.578], [2.618, 6.218, 14.932], [9.139, 3.061, 16.7], [4.822, 9.286, 17.189], [10.124, 4.456, 22.719], [10.238, 4.695, 17.489], [3.123, 4.456, 22.719], [6.49, 6.967, 15.213], [4.938, 4.814, 14.08], [3.473, 7.556, 14.938], [2.904, 6.579, 12.101], [9.379, 3.614, 11.063], [4.69, 6.398, 16.948], [4.99, 7.557, 14.58], [7.124, 4.927, 18.243], [10.215, 4.861, 15.274], [1.096, 0.349, 17.285], [6.031, 2.413, 14.334], [10.09, 10.221, 17.888], [4.626, 2.393, 15.623], [10.016, 8.126, 15.163], [7.328, 8.046, 16.644], [3.919, 4.064, 15.015], [9.289, 3.578, 15.243], [6.974, 3.684, 14.452]]}, "structure_after_r2SCAN": {"cell_angstrom": [10.5, 10.5, 28.0], "elements": "O Si O O O O Si O O O Si O O Si O O Si Si Si O O Si O O O Si Si O Si O O O Si O O Si Si O O Si O Si O Si O O O O Si Si O O Si O O Si O O Si O O O O O O O Si O O O Si O O O Hf O O O O O Hf O O Hf O O Hf O O O Hf O O O Hf O O O Hf O Hf O O O O O O O O O O O Hf O O Hf Hf Hf O O Hf O O Hf Hf Hf Hf Hf Hf Hf O O O Hf Hf Hf O O O O O O Hf O Ti Be Be O O O O Be O O O Be Ti O O O Be Be", "tags": "010010001011001101110100101100110100100110001000000100100001011101101111112212221112112212212112212111222112122222112122222121222111111121111212111111111111111111", "positions_angstrom": [[7.891, 5.193, 6.42], [9.237, 1.972, 10.642], [6.822, 0.282, 8.15], [1.609, 0.13, 8.1], [1.92, 1.542, 10.349], [0.536, 1.276, 5.979], [8.693, 3.921, 7.084], [8.406, 7.182, 8.121], [4.011, 9.117, 12.112], [0.491, 7.145, 8.013], [9.07, 4.835, 10.131], [7.797, 1.852, 9.927], [2.058, 3.404, 5.47], [9.74, 7.282, 9.06], [10.19, 5.937, 9.899], [6.917, 8.512, 9.887], [4.563, 2.6, 8.358], [3.006, 8.069, 11.407], [3.525, 5.086, 11.644], [7.785, 5.852, 10.499], [5.439, 8.671, 7.853], [10.525, 8.147, 11.778], [3.94, 5.146, 5.331], [1.858, 6.798, 5.74], [3.539, 5.241, 10.008], [4.308, 0.776, 6.03], [6.958, 6.934, 9.689], [9.157, 1.096, 11.95], [6.03, 9.64, 9.004], [7.02, 7.79, 5.947], [6.3, 0.047, 12.363], [3.934, 1.258, 12.015], [7.302, 1.797, 8.416], [9.716, 8.329, 10.261], [4.41, 7.724, 5.585], [0.564, 7.515, 6.417], [8.903, 8.466, 14.144], [9.622, 7.086, 5.789], [4.414, 2.258, 5.281], [3.13, 2.31, 11.094], [9.606, 9.056, 12.747], [1.221, 1.483, 8.902], [6.127, 2.892, 8.456], [3.434, 6.524, 6.067], [6.579, 4.82, 14.407], [3.928, 3.719, 7.404], [5.436, 10.142, 5.672], [4.317, 1.161, 7.622], [8.194, 6.815, 6.541], [3.628, 3.622, 5.815], [8.135, 2.38, 7.132], [1.515, 8.695, 11.37], [0.884, 2.815, 6.399], [3.536, 6.479, 7.677], [10.167, 1.52, 9.37], [1.424, 10.497, 6.478], [8.848, 4.271, 8.645], [2.868, 0.084, 5.742], [5.616, 8.594, 6.236], [8.603, 5.279, 17.085], [0.703, 9.109, 6.16], [7.84, 7.321, 13.713], [2.647, 3.689, 11.813], [5.067, 10.349, 10.055], [10.112, 3.799, 6.311], [4.082, 2.671, 9.852], [4.053, 6.478, 9.163], [1.507, 2.741, 7.915], [5.692, 6.291, 9.033], [0.257, 6.761, 12.579], [4.854, 10.446, 11.701], [3.629, 7.848, 9.899], [2.702, 8.365, 15.005], [10.347, 8.359, 17.945], [10.442, 0.351, 20.795], [8.694, 9.735, 20.508], [10.479, 0.527, 18.758], [6.942, 9.413, 22.32], [8.693, 7.012, 20.316], [8.69, 1.762, 20.309], [0.849, 6.367, 14.522], [1.95, 3.41, 17.03], [10.45, 3.018, 18.624], [5.191, 8.266, 21.897], [10.437, 5.849, 18.723], [6.968, 8.405, 18.521], [1.691, 8.268, 21.901], [1.69, 4.489, 20.511], [6.035, 1.076, 16.439], [5.191, 9.736, 20.506], [8.691, 3.013, 21.895], [6.837, 5.834, 18.681], [8.692, 4.487, 20.509], [8.936, 0.009, 17.021], [3.183, 9.693, 16.323], [3.442, 1.72, 22.264], [3.446, 6.972, 22.273], [3.121, 8.398, 18.032], [6.941, 5.6, 20.8], [3.537, 0.975, 18.503], [7.773, 0.909, 13.386], [1.414, 6.021, 16.643], [5.189, 4.488, 20.51], [6.938, 6.972, 22.268], [6.94, 1.721, 22.263], [3.4, 5.844, 18.527], [7.19, 3.15, 18.177], [5.188, 7.013, 20.313], [8.077, 9.848, 14.625], [5.189, 1.762, 20.309], [10.438, 1.719, 22.268], [1.691, 9.737, 20.508], [3.441, 0.351, 20.794], [1.688, 7.015, 20.318], [8.558, 2.81, 13.933], [8.834, 1.784, 18.103], [8.693, 8.265, 21.899], [3.42, 4.853, 16.437], [3.44, 9.414, 22.321], [1.688, 1.764, 20.311], [5.19, 3.013, 21.895], [10.443, 9.412, 22.324], [10.439, 6.97, 22.277], [7.048, 9.722, 16.92], [10.441, 5.603, 20.803], [1.526, 7.222, 18.269], [1.69, 3.015, 21.897], [6.943, 0.35, 20.793], [3.44, 5.603, 20.802], [1.638, 1.699, 18.152], [6.988, 0.562, 18.669], [4.614, 3.206, 16.994], [3.651, 0.843, 15.215], [8.554, 7.096, 18.108], [5.073, 7.355, 18.127], [5.487, 1.936, 18.237], [6.94, 4.161, 22.322], [4.946, 4.858, 12.293], [2.841, 5.88, 14.649], [9.48, 2.757, 16.368], [5.117, 9.02, 16.761], [10.44, 4.16, 22.325], [10.541, 4.408, 17.168], [3.439, 4.161, 22.324], [6.592, 6.668, 14.931], [5.13, 4.578, 13.769], [3.644, 7.224, 14.552], [2.964, 6.586, 12.084], [9.417, 3.577, 11.041], [5.079, 6.14, 16.533], [5.14, 7.259, 14.18], [7.425, 4.636, 17.88], [10.451, 4.64, 14.942], [1.404, 0.043, 16.909], [6.23, 2.205, 13.984], [10.399, 9.947, 17.524], [4.834, 2.139, 15.296], [10.111, 7.871, 15.049], [7.576, 7.722, 16.282], [4.158, 3.789, 14.694], [9.551, 3.349, 14.944], [7.191, 3.443, 14.145]]}, "run_times": ["melt and quench of 2 cells with the learned potential PET-MAD, 64 runs (162 atoms): 3,351 to 7,059 s each on 4 vCPUs (AMD EPYC).", "r²SCAN relaxation, 128 runs (162 atoms): 124 to 1,234 s each on 16 vCPUs (AMD EPYC, Intel Xeon).", "HSE06 single point, 4 runs (162 atoms): 381 to 1,154 s each on 16 vCPUs (AMD EPYC, Intel Xeon)."]}